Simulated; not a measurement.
{"formula": "MgCoSiO4", "space_group": "Pnma", "property": "magnetic ground state among collinear orders", "method": {"name": "r²SCAN+U (U = 2.3 eV on Co)", "program": "dft", "known_error": "On oxides and halides with a U in our tests, it told rightly whether a magnet has a net moment or is an antiferromagnet in 158 of 184, missed measured ordered moments by 0.3 μB on average, and gave an order to 10 of 11 that really have none. Its competing phases and elements may have used any of our builds. Put on one zero, their energies agreed within 0.13 meV per atom in nine of ten, but about one magnetic run in fifty ended in another state."}, "notes": ["The moments are spins alone, and a site's is that within a sphere whose radius is about 0.4 of its atom's shortest bond.", "A label such as O1 counts that element's sites, in the structure's order.", "In our tests on oxides, the gap in r²SCAN with a U missed measured ones by 0.5 eV on average, and was about as often too wide as too narrow."], "caution": "Some of these results are doubtful; see the notes after them.", "structure": {"cell": {"a": 10.253, "b": 5.975, "c": 4.782}, "sites": [["Mg", "4c", 0.2237, 0.25, 0.492], ["Co", "4a", 0, 0, 0], ["Si", "4c", 0.4048, 0.25, 0.9272], ["O", "4c", 0.0527, 0.25, 0.7108], ["O", "4c", 0.4048, 0.25, 0.2671], ["O", "8d", 0.1649, 0.5333, 0.2805]], "relaxed_in": "r²SCAN+U (U = 2.3 eV on Co)", "starting_structure": "a calculated one from the Open Quantum Materials Database"}, "values": {"magnetic_order": "antiferromagnetic", "kind_of_order_is_decided_in_this_method": true, "net_moment_μB_per_formula_unit": 0.0, "site_moments_μB": {"Co": [2.62, -2.62], "O1": [0.07, -0.07], "O2": [0.06, -0.06], "O3": [0.03, -0.03]}, "list_of_orders": [{"order": "the ground state's order (spins opposed in none of the Co–Co pairs at 2.99 Å, all at 4.78 Å, all at 5.64 Å and half at 5.66 Å)", "energy_meV_per_magnetic_atom": -1.1}, {"order": "parallel spins", "energy_meV_per_magnetic_atom": 0}, {"order": "spins opposed in none of the Co–Co pairs at 2.99 Å, none at 4.78 Å, none at 5.64 Å and half at 5.66 Å", "energy_meV_per_magnetic_atom": 0.1}, {"order": "spins opposed in none of the Co–Co pairs at 2.99 Å, none at 4.78 Å, none at 5.64 Å and all at 5.66 Å", "energy_meV_per_magnetic_atom": 0.2}, {"order": "spins opposed in all of the Co–Co pairs at 2.99 Å, none at 4.78 Å, all at 5.64 Å and none at 5.66 Å", "energy_meV_per_magnetic_atom": 6.1}]}, "ground_state": {"method": "r²SCAN+U", "program": "dft", "energy_above_hull_meV_per_atom": 0}, "notes_on_the_results": {"notes": ["By their coarse meshes of k-points, the list's energies can be several meV off.", "Spins are parallel out to 2.99 Å, and opposed in all of the Co–Co pairs at 4.78 Å and in all at 5.64 Å. The spins form (001) layers 2.4 Å apart, two up and two down.", "This is the lowest state found from 16 collinear starts. The list's distances and energies, per Co, are from rougher runs with fewer k-points, on the structure relaxed from parallel spins. With the full k-points, and relaxed only where that promised a gain, this state lies 1.1 meV per Co below parallel spins. Relaxing this order promised next to no gain, so its structure is the one to which the parallel start relaxed. The list leaves out further states, from +2.7 up.", "The electrons with a U may settle in several states, and this is the lowest that a search found in this cell."]}}